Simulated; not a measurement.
{"formula": "Zr2Pd2InBi", "space_group": "I-42d", "property": "spin–orbit splittings at the band edges", "method": {"name": "r²SCAN with spin–orbit coupling", "program": "dft", "known_error": "In our tests on 11 semiconductors with no atom heavier than tellurium, r²SCAN's split-off energies were typically 5% under the measured ones (in Carrier and Wei, arXiv:cond-mat/0403409), while its gaps are usually too narrow, and its spin splittings have had only one test against measurement (Sakano et al., arXiv:1205.3005)."}, "notes": ["The bands, and so the gap, were made self-consistent with spin–orbit coupling, with no atom moved.", "Coordinates of k are in the reciprocal axes of the conventional cell.", "The remaining notes are on the crystal's structure and ground state.", "Without spin–orbit coupling, the gap in r²SCAN of a compound of Pb, Bi or Po can be far wider than the real one, as it is in PbTe and Bi₂Te₃."], "structure": {"cell": {"a": 6.414, "c": 12.87}, "sites": [["Zr", "8c", 0, 0, 0.2447], ["Pd", "8d", 0.247, 0.25, 0.125], ["In", "4a", 0, 0, 0], ["Bi", "4b", 0, 0, 0.5]], "relaxed_in": "r²SCAN", "starting_structure": "a calculated one from the Open Quantum Materials Database"}, "values": {"r²SCAN_gap_without_the_coupling_eV": 0.5, "r²SCAN_gap_with_the_coupling_eV": 0.47, "valence_top_at": "Γ", "conduction_bottom_at": "near k = (0.02, 0, 0.02)", "valence_spin_splitting_meV": 0, "valence_spin_splitting_coefficient_α_eV_Å": "under 0.05", "conduction_spin_splitting_meV": 17, "conduction_spin_splitting_coefficient_α_eV_Å": 0.41}, "ground_state": {"method": "r²SCAN", "program": "dft", "energy_above_hull_meV_per_atom": 0, "magnetic_order": "none"}, "notes_on_the_results": {"notes": ["Without the coupling, the valence edge at Γ has three levels within 17 meV. With it, the second pair of levels there lies 11 meV lower than the first, and the third 118 meV lower. The closest fit to one threefold level has a split-off energy of 112 meV. That doesn't count as a value, since without the coupling another level lies 389 meV lower, and the coupling here may be strong enough to mingle the two.", "Without the coupling, the conduction edge isn't a threefold level that lies clear of the other bands, so it gets no split-off energy.", "Spins at the valence edge: the band's two branches lie within 1 meV of each other. Near Γ they have no splitting that is linear in k, or one with a coefficient under 0.05 eV Å. The fit gives about 0.018, which is too small to be resolved here.", "Spins at the conduction edge: the band's two branches lie 17 meV apart. The edge lies 0.023 Å⁻¹ from Γ, where time reversal makes them meet, and 4.5 meV lower than the band there. Near Γ they part by 2αk, with a linear coefficient α of 0.41 eV Å across [0 0 1] and next to nothing along it. The spins turn the opposite way to k as k goes round the point, in Dresselhaus's pattern. Their component along any one axis makes up at most 50% of their squared length, with each direction of k weighted by its splitting squared. Rashba's pattern makes up 0% of the spins' squared length, with the same weights."]}, "run_times": {"this_property": ["r²SCAN+SOC single point with band energies (12 atoms, 75 k-points, with a search for the band edges over many further k-points): 62 s on 16 vCPUs (AMD EPYC)."]}}